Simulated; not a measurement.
{"material": "amorphous Mg₀.₈Ba₀.₂O₁ on Ge", "family": "amorphous insulators on silicon, germanium and other cubic channels", "design": {"channel": "Ge", "host": "Mg", "guest": "Ba", "share": 0.2, "nitrogen": 0}, "what": "one periodic stack of amorphous Mg₀.₈Ba₀.₂O₁ and Ge(001), with two interfaces", "formula": "Ba15Mg60Ge88O91", "method": "A stack is periodic, with two abrupt interfaces on Ge(001), and has no native oxide, interlayer, hydrogen or fixed charge. The insulator has just enough extra anions to take the electrons of the faces' cut bonds. The insulator was melted and quenched between the faces by the learned potential PET-MAD, with every mass set to 25 u, under restraints that keep the channel whole, its back bonds free of anions, the anions apart and the film unpolarised. Then r²SCAN relaxed it for up to about eight steps at one k-point, with the channel's inner planes held, and lined up the two sides by the potentials at their atoms. The insulator's edges are medians over 6 cells of the glass alone, which PET-MAD quenched and r²SCAN relaxed. They are from PBE0 with 1/ε∞ of exact exchange, in one snapshot of PET-MAD's zero-point and 300 K vibrations. The channel's edges are HSE06's at r²SCAN's lattice, with the valence edge raised as spin–orbit coupling raises r²SCAN's. The code is our DFT code, but for the channel's lattice and spin–orbit shift and the glass's ε∞, which are VASP's.", "check_against_measurements": {"summary": "This method failed its check, against internal photoemission from one group on 12 channels and photoemission from seven groups on silicon. Between channels, a change in the insulator's conduction edge over the channel's valence edge was 0.68 eV off (root mean square), where 0.5 was allowed and predicting no change gives 0.70. A change of insulator was 0.69 eV off for electrons, against 0.64, and 0.87 for holes, against 0.92. Without silica, both were about twice as far off as predicting no change. Against internal photoemission, the conduction edges of insulators other than silica lay 0.5 eV too low on silicon, on average, and 0.5 eV too high on germanium. Barriers for holes were 0.7 eV too high on average, and Al₂O₃'s and HfO₂'s on silicon 0.9 to 2.3 eV too high. Nine of the alloy channels weren't compared, SiGe among them. The channel's gap, which the barrier for electrons subtracts, is unchecked, as are the density, the permittivity and the bonds.", "properties": {}}, "caveats": ["The potential feels no long-range field, and it sets where the ions near the interface end up, and so the interface's dipole. Melting eight pairs again in r²SCAN moved their mean barriers by up to 0.7 eV, and the standard errors leave that out.", "A stack has a gap if r²SCAN gives it over 0.3 eV at its one k-point. The others are averaged in, and the mean is unsound if they are the majority.", "By our own rule, a cell is partly crystallised if its cations' strongest Bragg peak is over half a perfect crystal's. Glassy ones have 0.15 to 0.4 of it, and some lie between.", "The hybrid's gaps of these glasses can miss those of real films by about 2 eV either way. Silica's is 9.9 eV against a measured 8.9 (Afanas'ev and Stesmans, 2000)."], "this_stack": {"electron_barrier_ev": 2.593, "hole_barrier_ev": 2.182, "r2scan_gap_at_one_k_point_ev": 0.705}, "mean_of_all_stacks": {"electron_barrier_ev": 2.576, "hole_barrier_ev": 2.198, "percent_with_a_gap": 90.0}, "partly_crystallised": false, "strongest_bragg_peak_of_the_cations": 0.146, "mean_atom_of_the_channel_faces": {"bonds_to_insulator_anions": 2.0, "bonds_to_insulator_cations": 0.125, "bonds_along_the_face": 0.125, "share_with_under_four_bonds": 0.0}, "largest_force_left_ev_angstrom": 0.156, "quench_ps": 13.8, "structure_from_learned_potential": {"lattice_angstrom": [[11.361, 0.0, 0.0], [0.0, 11.361, 0.0], [0.0, 0.0, 35.73]], "sites_fractional": [["Ge", 0.9958, 0.9837, 0.3877], ["Ge", 0.2828, 0.2497, 0.3879], ["Ge", 0.0378, 0.5114, 0.3974], ["Ge", 0.2256, 0.7479, 0.3999], ["Ge", 0.5512, 0.0087, 0.4273], ["Ge", 0.7363, 0.2455, 0.4057], ["Ge", 0.4775, 0.4729, 0.4015], ["Ge", 0.7713, 0.7606, 0.4002], ["Ge", 0.1413, 0.3772, 0.355], ["Ge", 0.4059, 0.1002, 0.3577], ["Ge", 0.1313, 0.8693, 0.3509], ["Ge", 0.3725, 0.6268, 0.3634], ["Ge", 0.6195, 0.3665, 0.3601], ["Ge", 0.8736, 0.1393, 0.3608], ["Ge", 0.6159, 0.8865, 0.3677], ["Ge", 0.8779, 0.6156, 0.3605], ["Ge", 0.0025, 0.2549, 0.3189], ["Ge", 0.2577, 0.0056, 0.317], ["Ge", 0.9955, 0.7422, 0.3174], ["Ge", 0.2578, 0.5085, 0.3175], ["Ge", 0.498, 0.2468, 0.3173], ["Ge", 0.7466, 0.0043, 0.322], ["Ge", 0.4998, 0.7544, 0.3231], ["Ge", 0.7483, 0.4951, 0.3207], ["Ge", 0.125, 0.125, 0.2782], ["Ge", 0.375, 0.375, 0.2782], ["Ge", 0.125, 0.625, 0.2782], ["Ge", 0.375, 0.875, 0.2782], ["Ge", 0.625, 0.125, 0.2782], ["Ge", 0.875, 0.375, 0.2782], ["Ge", 0.625, 0.625, 0.2782], ["Ge", 0.875, 0.875, 0.2782], ["Ge", 0.0, 0.0, 0.2385], ["Ge", 0.25, 0.25, 0.2385], ["Ge", 0.0, 0.5, 0.2385], ["Ge", 0.25, 0.75, 0.2385], ["Ge", 0.5, 0.0, 0.2385], ["Ge", 0.75, 0.25, 0.2385], ["Ge", 0.5, 0.5, 0.2385], ["Ge", 0.75, 0.75, 0.2385], ["Ge", 0.125, 0.375, 0.1987], ["Ge", 0.375, 0.125, 0.1987], ["Ge", 0.125, 0.875, 0.1987], ["Ge", 0.375, 0.625, 0.1987], ["Ge", 0.625, 0.375, 0.1987], ["Ge", 0.875, 0.125, 0.1987], ["Ge", 0.625, 0.875, 0.1987], ["Ge", 0.875, 0.625, 0.1987], ["Ge", 0.0, 0.25, 0.159], ["Ge", 0.25, 0.0, 0.159], ["Ge", 0.0, 0.75, 0.159], ["Ge", 0.25, 0.5, 0.159], ["Ge", 0.5, 0.25, 0.159], ["Ge", 0.75, 0.0, 0.159], ["Ge", 0.5, 0.75, 0.159], ["Ge", 0.75, 0.5, 0.159], ["Ge", 0.125, 0.125, 0.1192], ["Ge", 0.375, 0.375, 0.1192], ["Ge", 0.125, 0.625, 0.1192], ["Ge", 0.375, 0.875, 0.1192], ["Ge", 0.625, 0.125, 0.1192], ["Ge", 0.875, 0.375, 0.1192], ["Ge", 0.625, 0.625, 0.1192], ["Ge", 0.875, 0.875, 0.1192], ["Ge", 0.9924, 0.0102, 0.0826], ["Ge", 0.2502, 0.2524, 0.0805], ["Ge", 0.999, 0.5015, 0.0788], ["Ge", 0.2527, 0.7485, 0.0803], ["Ge", 0.504, 0.0013, 0.0759], ["Ge", 0.7505, 0.2458, 0.0782], ["Ge", 0.5022, 0.5008, 0.0793], ["Ge", 0.7437, 0.7573, 0.0792], ["Ge", 0.1314, 0.381, 0.0408], ["Ge", 0.3737, 0.1341, 0.0395], ["Ge", 0.1197, 0.8823, 0.0489], ["Ge", 0.3806, 0.6277, 0.0402], ["Ge", 0.6163, 0.3632, 0.0389], ["Ge", 0.8812, 0.1277, 0.0371], ["Ge", 0.6337, 0.8805, 0.0325], ["Ge", 0.8805, 0.6413, 0.0423], ["Ge", 0.0333, 0.2403, 0.0003], ["Ge", 0.2254, 0.0163, 0.01], ["Ge", 0.9797, 0.7983, 0.0066], ["Ge", 0.2577, 0.5007, 0.0003], ["Ge", 0.4603, 0.2816, 0.9974], ["Ge", 0.8186, 0.9548, 0.9992], ["Ge", 0.519, 0.7269, 0.9972], ["Ge", 0.7684, 0.5554, 0.9925], ["Mg", 0.8284, 0.2953, 0.6317], ["O", 0.7624, 0.4115, 0.5173], ["Mg", 0.2303, 0.825, 0.7934], ["Mg", 0.9821, 0.756, 0.7828], ["O", 0.9358, 0.2752, 0.676], ["O", 0.0096, 0.1238, 0.8292], ["Mg", 0.3816, 0.0098, 0.6597], ["Mg", 0.0673, 0.9997, 0.792], ["Mg", 0.908, 0.3661, 0.4823], ["Mg", 0.0443, 0.6724, 0.5923], ["Mg", 0.5453, 0.3921, 0.8276], ["Ba", 0.7558, 0.0784, 0.794], ["Mg", 0.2239, 0.9349, 0.5668], ["Mg", 0.148, 0.9758, 0.703], ["Mg", 0.6961, 0.3129, 0.9514], ["O", 0.7276, 0.1476, 0.6199], ["O", 0.1969, 0.9608, 0.8289], ["Mg", 0.3141, 0.1361, 0.5972], ["Mg", 0.8696, 0.7333, 0.6912], ["Mg", 0.9643, 0.6609, 0.855], ["O", 0.335, 0.3719, 0.7097], ["O", 0.0344, 0.7493, 0.486], ["Mg", 0.2187, 0.1561, 0.5253], ["O", 0.8712, 0.5499, 0.9567], ["O", 0.4563, 0.5855, 0.5303], ["O", 0.4372, 0.1736, 0.642], ["O", 0.2596, 0.6154, 0.7168], ["O", 0.9014, 0.6079, 0.8041], ["Ba", 0.3202, 0.5282, 0.7814], ["Mg", 0.6154, 0.5365, 0.7525], ["O", 0.7648, 0.4899, 0.7251], ["Mg", 0.9008, 0.5471, 0.7533], ["Mg", 0.4569, 0.1714, 0.9066], ["Mg", 0.0165, 0.0661, 0.4793], ["O", 0.7198, 0.4036, 0.0004], ["Mg", 0.8118, 0.5385, 0.9045], ["O", 0.4828, 0.876, 0.6745], ["O", 0.278, 0.307, 0.4943], ["Mg", 0.9372, 0.8471, 0.4539], ["O", 0.1389, 0.8923, 0.7521], ["O", 0.7004, 0.1206, 0.5288], ["Mg", 0.6919, 0.311, 0.8783], ["O", 0.9227, 0.911, 0.798], ["Mg", 0.609, 0.7568, 0.6752], ["O", 0.2426, 0.1067, 0.6875], ["Mg", 0.6498, 0.424, 0.4737], ["Mg", 0.3144, 0.2553, 0.6714], ["Mg", 0.1777, 0.8389, 0.4927], ["Mg", 0.2945, 0.6468, 0.5412], ["Mg", 0.7439, 0.5801, 0.8241], ["O", 0.7647, 0.963, 0.8685], ["O", 0.5319, 0.2477, 0.9553], ["O", 0.1839, 0.5681, 0.9621], ["Ba", 0.7875, 0.0429, 0.6808], ["Mg", 0.1455, 0.7406, 0.7168], ["Mg", 0.699, 0.0434, 0.9114], ["O", 0.5172, 0.3303, 0.4958], ["O", 0.2081, 0.1883, 0.4268], ["Mg", 0.972, 0.8949, 0.9253], ["O", 0.1453, 0.1103, 0.5756], ["Mg", 0.8121, 0.7272, 0.611], ["Mg", 0.6963, 0.8077, 0.8698], ["Mg", 0.1373, 0.306, 0.4608], ["O", 0.3384, 0.9663, 0.6085], ["O", 0.5366, 0.2541, 0.8645], ["O", 0.1053, 0.8329, 0.5894], ["O", 0.9791, 0.511, 0.8871], ["O", 0.9945, 0.3009, 0.9562], ["O", 0.7725, 0.3411, 0.4428], ["Mg", 0.0989, 0.2703, 0.5901], ["Mg", 0.8961, 0.4522, 0.5551], ["Mg", 0.0752, 0.1744, 0.6651], ["Mg", 0.1478, 0.0968, 0.8616], ["O", 0.0506, 0.044, 0.9076], ["Mg", 0.0555, 0.8751, 0.6395], ["O", 0.934, 0.3159, 0.5879], ["Mg", 0.3929, 0.5262, 0.6914], ["O", 0.0611, 0.9834, 0.4325], ["Mg", 0.0286, 0.4879, 0.939], ["Ba", 0.1101, 0.4464, 0.6975], ["Ba", 0.956, 0.3652, 0.824], ["O", 0.4477, 0.5246, 0.8458], ["O", 0.5464, 0.3143, 0.5751], ["Mg", 0.4446, 0.8599, 0.9149], ["O", 0.5204, 0.5233, 0.4472], ["O", 0.7304, 0.4055, 0.8345], ["O", 0.1297, 0.1208, 0.9859], ["O", 0.3867, 0.5214, 0.6365], ["Mg", 0.2296, 0.7653, 0.9528], ["O", 0.8339, 0.987, 0.9498], ["O", 0.1869, 0.573, 0.5798], ["O", 0.622, 0.652, 0.794], ["Mg", 0.7277, 0.0415, 0.4828], ["O", 0.0296, 0.4412, 0.4418], ["Mg", 0.1726, 0.4459, 0.5327], ["O", 0.6625, 0.1282, 0.4329], ["O", 0.6801, 0.3795, 0.6467], ["Mg", 0.8476, 0.3252, 0.7216], ["O", 0.2934, 0.1242, 0.8917], ["Mg", 0.2197, 0.0126, 0.9259], ["O", 0.1189, 0.7184, 0.819], ["O", 0.0126, 0.4723, 0.515], ["Ba", 0.521, 0.23, 0.7363], ["O", 0.3815, 0.3494, 0.4171], ["O", 0.1243, 0.6352, 0.4173], ["O", 0.3844, 0.7679, 0.7985], ["O", 0.2744, 0.9343, 0.9721], ["Mg", 0.9341, 0.1573, 0.9269], ["Ba", 0.8268, 0.7392, 0.5212], ["O", 0.952, 0.7377, 0.6437], ["O", 0.0508, 0.7946, 0.9625], ["O", 0.1771, 0.3038, 0.6399], ["O", 0.6802, 0.437, 0.9159], ["O", 0.2438, 0.5583, 0.4958], ["O", 0.9936, 0.8186, 0.8784], ["O", 0.6029, 0.9291, 0.4667], ["O", 0.7724, 0.2037, 0.9149], ["Mg", 0.5863, 0.2527, 0.6245], ["O", 0.545, 0.0393, 0.7795], ["Mg", 0.1585, 0.8217, 0.8628], ["O", 0.8801, 0.9679, 0.4897], ["Ba", 0.4627, 0.7533, 0.4794], ["Mg", 0.653, 0.2806, 0.5335], ["O", 0.7583, 0.858, 0.5789], ["O", 0.5453, 0.602, 0.7054], ["Mg", 0.9271, 0.9558, 0.851], ["Mg", 0.409, 0.292, 0.5422], ["Mg", 0.0827, 0.5861, 0.4764], ["O", 0.3785, 0.126, 0.5463], ["O", 0.7486, 0.1936, 0.7358], ["O", 0.886, 0.8752, 0.4014], ["O", 0.0111, 0.0159, 0.6693], ["Mg", 0.2422, 0.0198, 0.4435], ["O", 0.6323, 0.6262, 0.9794], ["Mg", 0.2643, 0.4448, 0.6093], ["Ba", 0.4354, 0.0008, 0.8381], ["O", 0.417, 0.0711, 0.4438], ["O", 0.0147, 0.2291, 0.4894], ["O", 0.3658, 0.4, 0.9804], ["O", 0.5182, 0.4095, 0.7744], ["O", 0.5294, 0.7819, 0.874], ["Ba", 0.3229, 0.749, 0.633], ["O", 0.5294, 0.0124, 0.9128], ["O", 0.7363, 0.8289, 0.7048], ["Ba", 0.5758, 0.5285, 0.5906], ["O", 0.1822, 0.837, 0.6748], ["Ba", 0.4803, 0.5344, 0.9141], ["O", 0.9844, 0.6814, 0.7303], ["Ba", 0.5662, 0.0032, 0.5745], ["Mg", 0.4081, 0.2352, 0.4635], ["Mg", 0.6793, 0.5175, 0.6774], ["O", 0.2991, 0.8132, 0.5308], ["Ba", 0.5337, 0.835, 0.7488], ["O", 0.2656, 0.8459, 0.905], ["Ba", 0.8832, 0.0633, 0.5673], ["O", 0.2501, 0.3352, 0.5676], ["O", 0.7882, 0.7289, 0.4476], ["Mg", 0.398, 0.4746, 0.4897], ["O", 0.6994, 0.6528, 0.644], ["O", 0.4289, 0.742, 0.9572], ["Mg", 0.4936, 0.6832, 0.8304], ["O", 0.8873, 0.6121, 0.5762], ["O", 0.9791, 0.3946, 0.7538], ["O", 0.1754, 0.0137, 0.4962], ["O", 0.2687, 0.8314, 0.4404], ["O", 0.781, 0.6644, 0.8706]]}, "structure_after_r2scan": {"lattice_angstrom": [[11.361, 0.0, 0.0], [0.0, 11.361, 0.0], [0.0, 0.0, 35.73]], "sites_fractional": [["Ge", 0.9929, 0.9805, 0.3858], ["Ge", 0.2843, 0.2461, 0.3858], ["Ge", 0.039, 0.5101, 0.3952], ["Ge", 0.2259, 0.7459, 0.398], ["Ge", 0.5557, 0.0025, 0.4255], ["Ge", 0.7351, 0.2423, 0.4034], ["Ge", 0.4769, 0.4703, 0.3997], ["Ge", 0.7727, 0.7566, 0.3981], ["Ge", 0.1426, 0.3751, 0.3539], ["Ge", 0.406, 0.0965, 0.3557], ["Ge", 0.1307, 0.8696, 0.3499], ["Ge", 0.3735, 0.6256, 0.3624], ["Ge", 0.6185, 0.3644, 0.3589], ["Ge", 0.8755, 0.1387, 0.3601], ["Ge", 0.6195, 0.8832, 0.3668], ["Ge", 0.878, 0.6127, 0.3589], ["Ge", 0.0026, 0.2544, 0.3179], ["Ge", 0.2565, 0.0055, 0.3158], ["Ge", 0.9952, 0.7416, 0.3166], ["Ge", 0.2577, 0.5079, 0.3166], ["Ge", 0.4959, 0.2458, 0.3162], ["Ge", 0.7474, 0.0037, 0.3215], ["Ge", 0.5008, 0.7545, 0.322], ["Ge", 0.7472, 0.4935, 0.3193], ["Ge", 0.125, 0.125, 0.2782], ["Ge", 0.375, 0.375, 0.2782], ["Ge", 0.125, 0.625, 0.2782], ["Ge", 0.375, 0.875, 0.2782], ["Ge", 0.625, 0.125, 0.2782], ["Ge", 0.875, 0.375, 0.2782], ["Ge", 0.625, 0.625, 0.2782], ["Ge", 0.875, 0.875, 0.2782], ["Ge", 0.0, 0.0, 0.2385], ["Ge", 0.25, 0.25, 0.2385], ["Ge", 0.0, 0.5, 0.2385], ["Ge", 0.25, 0.75, 0.2385], ["Ge", 0.5, 0.0, 0.2385], ["Ge", 0.75, 0.25, 0.2385], ["Ge", 0.5, 0.5, 0.2385], ["Ge", 0.75, 0.75, 0.2385], ["Ge", 0.125, 0.375, 0.1987], ["Ge", 0.375, 0.125, 0.1987], ["Ge", 0.125, 0.875, 0.1987], ["Ge", 0.375, 0.625, 0.1987], ["Ge", 0.625, 0.375, 0.1987], ["Ge", 0.875, 0.125, 0.1987], ["Ge", 0.625, 0.875, 0.1987], ["Ge", 0.875, 0.625, 0.1987], ["Ge", 0.0, 0.25, 0.159], ["Ge", 0.25, 0.0, 0.159], ["Ge", 0.0, 0.75, 0.159], ["Ge", 0.25, 0.5, 0.159], ["Ge", 0.5, 0.25, 0.159], ["Ge", 0.75, 0.0, 0.159], ["Ge", 0.5, 0.75, 0.159], ["Ge", 0.75, 0.5, 0.159], ["Ge", 0.125, 0.125, 0.1192], ["Ge", 0.375, 0.375, 0.1192], ["Ge", 0.125, 0.625, 0.1192], ["Ge", 0.375, 0.875, 0.1192], ["Ge", 0.625, 0.125, 0.1192], ["Ge", 0.875, 0.375, 0.1192], ["Ge", 0.625, 0.625, 0.1192], ["Ge", 0.875, 0.875, 0.1192], ["Ge", 0.9935, 0.0083, 0.0825], ["Ge", 0.2504, 0.2515, 0.0803], ["Ge", 0.999, 0.5007, 0.079], ["Ge", 0.2531, 0.7482, 0.0805], ["Ge", 0.5039, 0.001, 0.076], ["Ge", 0.7498, 0.2454, 0.0781], ["Ge", 0.5025, 0.5006, 0.079], ["Ge", 0.744, 0.7564, 0.0792], ["Ge", 0.1285, 0.3779, 0.0404], ["Ge", 0.3701, 0.1289, 0.039], ["Ge", 0.1181, 0.8777, 0.0483], ["Ge", 0.3776, 0.6251, 0.0395], ["Ge", 0.6127, 0.359, 0.0387], ["Ge", 0.879, 0.1247, 0.0366], ["Ge", 0.632, 0.8782, 0.0323], ["Ge", 0.8771, 0.6365, 0.042], ["Ge", 0.0317, 0.2351, 1.0], ["Ge", 0.2223, 0.0115, 0.0092], ["Ge", 0.9771, 0.7939, 0.0064], ["Ge", 0.2571, 0.4944, 0.9998], ["Ge", 0.458, 0.2765, 0.997], ["Ge", 0.8176, 0.9503, 0.9994], ["Ge", 0.5183, 0.7224, 0.997], ["Ge", 0.7649, 0.5499, 0.9923], ["Mg", 0.8286, 0.2862, 0.631], ["O", 0.7607, 0.4051, 0.5149], ["Mg", 0.2319, 0.818, 0.7923], ["Mg", 0.9817, 0.7453, 0.7829], ["O", 0.9351, 0.266, 0.6753], ["O", 0.0061, 0.1158, 0.8278], ["Mg", 0.381, 0.0034, 0.6587], ["Mg", 0.0643, 0.9899, 0.791], ["Mg", 0.9052, 0.3611, 0.4805], ["Mg", 0.0399, 0.6654, 0.5914], ["Mg", 0.5437, 0.3851, 0.8269], ["Ba", 0.755, 0.0802, 0.7954], ["Mg", 0.2187, 0.9267, 0.5669], ["Mg", 0.1474, 0.9657, 0.7016], ["Mg", 0.6909, 0.3053, 0.9513], ["O", 0.7275, 0.1379, 0.6191], ["O", 0.1935, 0.9513, 0.8281], ["Mg", 0.3123, 0.1278, 0.5957], ["Mg", 0.8722, 0.7262, 0.6912], ["Mg", 0.9626, 0.6497, 0.8554], ["O", 0.334, 0.3615, 0.708], ["O", 0.035, 0.7446, 0.4837], ["Mg", 0.2209, 0.149, 0.5237], ["O", 0.8686, 0.5436, 0.9566], ["O", 0.4534, 0.5805, 0.529], ["O", 0.4362, 0.166, 0.6397], ["O", 0.2581, 0.6045, 0.7172], ["O", 0.9029, 0.5964, 0.804], ["Ba", 0.3145, 0.524, 0.7824], ["Mg", 0.6127, 0.5278, 0.7519], ["O", 0.7635, 0.481, 0.724], ["Mg", 0.8987, 0.5373, 0.753], ["Mg", 0.4525, 0.1647, 0.9055], ["Mg", 0.0163, 0.0614, 0.4778], ["O", 0.714, 0.3997, 0.9994], ["Mg", 0.8102, 0.5285, 0.9044], ["O", 0.4814, 0.8681, 0.6733], ["O", 0.2781, 0.3004, 0.4921], ["Mg", 0.9357, 0.8416, 0.4524], ["O", 0.1385, 0.8844, 0.7509], ["O", 0.7009, 0.1141, 0.5279], ["Mg", 0.689, 0.3029, 0.8779], ["O", 0.9191, 0.9011, 0.797], ["Mg", 0.6069, 0.7471, 0.6749], ["O", 0.2424, 0.0966, 0.6858], ["Mg", 0.6475, 0.4193, 0.4721], ["Mg", 0.3136, 0.2462, 0.6698], ["Mg", 0.1766, 0.8355, 0.4913], ["Mg", 0.2905, 0.6413, 0.5404], ["Mg", 0.7447, 0.5698, 0.8237], ["O", 0.7636, 0.9537, 0.8686], ["O", 0.5269, 0.2396, 0.9547], ["O", 0.184, 0.5598, 0.9611], ["Ba", 0.7869, 0.0342, 0.6814], ["Mg", 0.1449, 0.7305, 0.7167], ["Mg", 0.6948, 0.0348, 0.9111], ["O", 0.5166, 0.3246, 0.4939], ["O", 0.2105, 0.1853, 0.4247], ["Mg", 0.9688, 0.8847, 0.9244], ["O", 0.144, 0.1022, 0.5732], ["Mg", 0.8065, 0.72, 0.6102], ["Mg", 0.6971, 0.7977, 0.8702], ["Mg", 0.1366, 0.302, 0.4591], ["O", 0.3354, 0.9587, 0.6074], ["O", 0.5341, 0.2476, 0.8637], ["O", 0.0958, 0.8277, 0.5874], ["O", 0.9777, 0.5002, 0.8873], ["O", 0.9909, 0.2925, 0.9556], ["O", 0.7702, 0.3397, 0.4398], ["Mg", 0.0973, 0.2615, 0.5889], ["Mg", 0.893, 0.4459, 0.5536], ["Mg", 0.0744, 0.1658, 0.6644], ["Mg", 0.143, 0.0875, 0.8606], ["O", 0.0466, 0.0347, 0.9069], ["Mg", 0.0521, 0.8648, 0.6385], ["O", 0.9329, 0.3096, 0.5865], ["Mg", 0.3912, 0.5168, 0.6911], ["O", 0.0605, 0.9806, 0.4301], ["Mg", 0.0265, 0.4792, 0.9394], ["Ba", 0.1099, 0.4357, 0.6979], ["Ba", 0.9587, 0.3565, 0.8238], ["O", 0.4482, 0.5184, 0.846], ["O", 0.5473, 0.3063, 0.5738], ["Mg", 0.4439, 0.8518, 0.9142], ["O", 0.5176, 0.5187, 0.4453], ["O", 0.7305, 0.3946, 0.8335], ["O", 0.1275, 0.1166, 0.9853], ["O", 0.3836, 0.5146, 0.6355], ["Mg", 0.2287, 0.7594, 0.9528], ["O", 0.831, 0.9784, 0.9498], ["O", 0.182, 0.5657, 0.5783], ["O", 0.6241, 0.643, 0.7933], ["Mg", 0.7297, 0.0352, 0.4823], ["O", 0.0299, 0.4389, 0.4391], ["Mg", 0.167, 0.4422, 0.5324], ["O", 0.6665, 0.1225, 0.43], ["O", 0.6811, 0.3735, 0.6447], ["Mg", 0.8458, 0.3161, 0.7208], ["O", 0.2887, 0.1173, 0.8903], ["Mg", 0.2174, 0.004, 0.9244], ["O", 0.1228, 0.7082, 0.8175], ["O", 0.009, 0.4667, 0.5129], ["Ba", 0.5188, 0.222, 0.7361], ["O", 0.3833, 0.345, 0.4139], ["O", 0.1227, 0.6344, 0.4141], ["O", 0.3876, 0.7635, 0.7977], ["O", 0.2688, 0.9287, 0.9711], ["Mg", 0.9299, 0.147, 0.9275], ["Ba", 0.8256, 0.7339, 0.5203], ["O", 0.9473, 0.7281, 0.6424], ["O", 0.0472, 0.7856, 0.9621], ["O", 0.1758, 0.2943, 0.6384], ["O", 0.677, 0.4289, 0.9154], ["O", 0.2407, 0.5519, 0.4947], ["O", 0.9929, 0.8087, 0.8773], ["O", 0.606, 0.9238, 0.4648], ["O", 0.7681, 0.1948, 0.915], ["Mg", 0.5867, 0.2453, 0.6235], ["O", 0.5457, 0.0334, 0.7796], ["Mg", 0.1579, 0.8111, 0.8617], ["O", 0.8813, 0.9617, 0.4881], ["Ba", 0.462, 0.7508, 0.4801], ["Mg", 0.6535, 0.2744, 0.5322], ["O", 0.7533, 0.8496, 0.5765], ["O", 0.5442, 0.5937, 0.7045], ["Mg", 0.9243, 0.9449, 0.85], ["Mg", 0.4096, 0.2853, 0.5416], ["Mg", 0.0804, 0.5813, 0.4754], ["O", 0.3792, 0.1196, 0.5448], ["O", 0.7458, 0.1854, 0.7351], ["O", 0.883, 0.8741, 0.3996], ["O", 0.0096, 0.0073, 0.6675], ["Mg", 0.2421, 0.0154, 0.4411], ["O", 0.6309, 0.623, 0.9784], ["Mg", 0.2601, 0.4378, 0.6085], ["Ba", 0.433, 0.9898, 0.8374], ["O", 0.4203, 0.0666, 0.4401], ["O", 0.0108, 0.225, 0.4856], ["O", 0.3636, 0.3934, 0.9796], ["O", 0.5127, 0.4027, 0.7738], ["O", 0.5304, 0.7734, 0.8736], ["Ba", 0.3272, 0.7427, 0.6332], ["O", 0.5251, 0.0059, 0.9115], ["O", 0.7365, 0.8193, 0.7028], ["Ba", 0.5722, 0.5212, 0.5904], ["O", 0.178, 0.8251, 0.6736], ["Ba", 0.4777, 0.529, 0.9135], ["O", 0.9837, 0.6715, 0.7299], ["Ba", 0.5649, 0.0009, 0.575], ["Mg", 0.4079, 0.2295, 0.4619], ["Mg", 0.6788, 0.51, 0.6763], ["O", 0.295, 0.8074, 0.5296], ["Ba", 0.5435, 0.829, 0.7491], ["O", 0.2644, 0.8366, 0.9041], ["Ba", 0.8815, 0.0519, 0.5678], ["O", 0.2483, 0.3292, 0.566], ["O", 0.79, 0.7212, 0.445], ["Mg", 0.3944, 0.468, 0.489], ["O", 0.6913, 0.6451, 0.6416], ["O", 0.428, 0.737, 0.957], ["Mg", 0.4954, 0.676, 0.8298], ["O", 0.8831, 0.606, 0.5744], ["O", 0.9776, 0.3843, 0.7534], ["O", 0.1768, 0.0107, 0.4929], ["O", 0.2698, 0.8272, 0.4382], ["O", 0.7811, 0.6542, 0.8701]]}, "definitions": "The barrier for holes is the channel's valence edge less the insulator's, and that for electrons is the insulator's conduction edge less the channel's. By our own rule, the glass's valence edge passes over one filled level for every 20 anions, which in oxides usually puts it 0.2 to 0.7 eV under the highest, and with nitrogen can put it further. Its conduction edge passes over up to as many empty levels that are spread over fewer than ten atoms.", "run_times": ["r²SCAN and HSE06 on the channel's crystal in our DFT code (8 atoms): 44 s on 16 vCPUs (Intel Xeon).", "melt, quench and vibrations of the glass with PET-MAD, 6 runs (120 atoms): 1,067 to 2,972 s each on 4 vCPUs (AMD EPYC, Intel Xeon).", "r²SCAN relaxation of the glass in our DFT code, 6 runs (120 atoms): 136 to 436 s each on 16 vCPUs (AMD EPYC, Intel Xeon).", "levels of the glass in our DFT code, once with HSE06 and twice with dielectric-dependent PBE0, 6 runs (120 atoms): 425 to 1,077 s each on 16 vCPUs (AMD EPYC, Intel Xeon).", "melt and quench of the insulator on the channel with PET-MAD, 10 runs (254 atoms): 1,263 to 3,020 s each on 16 vCPUs (AMD EPYC).", "r²SCAN relaxation of the stack in our DFT code, 10 runs (254 atoms): 284 to 1,009 s each on 16 vCPUs (AMD EPYC, Intel Xeon)."]}